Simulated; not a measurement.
{"formula": "TlAsSe2", "space_group": "P2_1/c", "property": "the gap, split-off energies, and Rashba and valley splittings of an insulator", "method": {"name": "a study of the band edges with spin–orbit coupling, starting from the crystal as relaxed in r²SCAN+rVV10", "program": "dft", "settings": {"functional": "r2SCAN"}, "run_in": "r²SCAN with spin–orbit coupling", "as_run": ["The DFT code calculated the crystal again in r²SCAN with spin–orbit coupling, self-consistently and with no atom moved."], "in_general": "The DFT code finds the band edges self-consistently with spin–orbit coupling, on the ground state's structure. A Rashba or other linear coefficient is half the slope at which the spins' branches part, from where time reversal joins them. In r²SCAN, split-off energies lie typically 5% under the measurements in Carrier and Wei (arXiv:cond-mat/0403409). One giant Rashba splitting matches Sakano's photoemission (arXiv:1205.3005). The gaps are too narrow. The DFT code gives the levels and spins. Our own scripts take their differences and slopes, and take the crystal field out of a split-off energy by Hopfield's model."}, "notes": ["The DFT code calculated the crystal again in r²SCAN with spin–orbit coupling, self-consistently and with no atom moved.", "The crystal has an inversion, which with time reversal keeps every level twofold, so no band's spins are split."], "structure": {"cell": {"a": 6.258, "b": 23.682, "c": 12.416, "beta": 107.32}, "sites": [["Tl", "4e", 0.0546, 0.1796, 0.2783], ["Tl", "4e", 0.1395, 0.5655, 0.6044], ["Tl", "4e", 0.1523, 0.0771, 0.6179], ["Tl", "4e", 0.3253, 0.172, 0.9959], ["As", "4e", 0.2198, 0.708, 0.0045], ["As", "4e", 0.3701, 0.6871, 0.7456], ["As", "4e", 0.4038, 0.5538, 0.3561], ["As", "4e", 0.4217, 0.0559, 0.3955], ["Se", "4e", -0.0013, 0.6866, 0.7598], ["Se", "4e", 0.1511, 0.6946, 0.478], ["Se", "4e", 0.2209, 0.0631, 0.1636], ["Se", "4e", 0.2255, 0.5638, 0.1488], ["Se", "4e", 0.3423, 0.044, 0.8705], ["Se", "4e", 0.3464, 0.5432, 0.8877], ["Se", "4e", 0.4344, 0.1929, 0.5485], ["Se", "4e", 0.4402, 0.7145, 0.2153]], "relaxed_in": "r²SCAN+rVV10", "starting_structure": "a measured one from the Crystallography Open Database"}, "values": {"band_gap_with_spin–orbit_coupling_in_r²SCAN_in_eV": 1.13, "split-off_energy_of_the_valence_edge_in_r²SCAN_in_eV": null, "spin_splitting_at_the_valence_edge_in_r²SCAN_in_meV": 0, "linear_coefficient_of_the_valence_edge's_spin_splitting_in_r²SCAN_in_eV_Å": 0, "share_of_Rashba's_pattern_in_the_valence_edge's_spins_in_r²SCAN_in_%": 0, "share_of_the_valence_edge's_spins_on_one_axis_in_r²SCAN_in_%": null, "overall_share_of_the_valence_edge's_spins_on_one_axis_in_r²SCAN_in_%": null, "split-off_energy_of_the_conduction_edge_in_r²SCAN_in_eV": null, "spin_splitting_at_the_conduction_edge_in_r²SCAN_in_meV": 0, "linear_coefficient_of_the_conduction_edge's_spin_splitting_in_r²SCAN_in_eV_Å": 0, "share_of_Rashba's_pattern_in_the_conduction_edge's_spins_in_r²SCAN_in_%": 0, "share_of_the_conduction_edge's_spins_on_one_axis_in_r²SCAN_in_%": null, "overall_share_of_the_conduction_edge's_spins_on_one_axis_in_r²SCAN_in_%": null, "valley_splitting_of_the_valence_edge_in_r²SCAN_in_meV": 0}, "notes_on_the_results": {"notes": ["Band gap with the coupling: 1.13 eV, direct, at a point near k = (0.5, 0.17, 0), against 1.18 eV without it. Here k is in the reciprocal axes of the conventional cell.", "Without the coupling, neither edge is a threefold level that lies clear of the other bands, so no split-off energy is given."]}, "run_times": {"this_calculation": ["r²SCAN single point, 2 runs (64 atoms): 39 s (8 k-points) and 61 s (24 k-points) on 16 vCPUs (Intel Xeon).", "r²SCAN single point with band energies, 3 runs (64 atoms, 8 k-points): from 3.0 min (bands at 16 k-points) to 7.6 min (bands at 55 k-points) on 16 vCPUs (Intel Xeon), summing to 15 min.", "r²SCAN+SOC single point with band energies (64 atoms, 8 k-points, with a search for the band edges over many further k-points): 13 min on 16 vCPUs (Intel Xeon).", "Together these used 7.7 vCPU-hours."]}}